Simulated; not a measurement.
{"formula": "MnSb2", "space_group": "Pnnm", "property": "orbital make-up of the electronic states", "method": {"name": "r²SCAN, with Löwdin's projections of the states", "program": "our DFT code", "known_error": "In our tests on 61 crystals, our DFT code and VASP agreed within 0.05 eV on a centre and 1 point on a share nine times in ten, but another choice of orbitals often changes a share by 10 to 60% of itself, and typically moves a centre by 0.1 eV, or by 0.3 for an early metal's d and 0.7 for a metal's p."}, "notes": ["Our DFT code projects the states on free atoms' orbitals, made orthogonal by Löwdin's method, and our own script averages over energy, so counts and shares are approximate.", "A shell's centre is the mean energy of the middle 80% of its filled states, over all its element's atoms, and its marks are the means around their 10% and 90% points. Its count includes its share of the bonds, so a formally empty shell has one too.", "Energies are from the Fermi level, and states are counted down to −12 eV, or −17 for Sb 5s and Sb 5p. A shell may have gaps between its marks, so its centre is a mean and needn't be a level. Weight in a distant band can pull a mark far out, and the centre too.", "Densities of states are of both spins, and are converged to about 5%, except beside narrow peaks and in dips. Those at the Fermi level are averaged over about 0.1 eV, so beside a steep edge they take in its tail.", "The rest of the states lies in shells that aren't named, such as most elements' outer s, or in no orbital, as between the atoms. Most metals' empty p shells aren't projected on, so their neighbours' counts and shares take in part of that weight.", "These states are calculated without spin–orbit coupling, which would split Sb 5p.", "The remaining notes are on the crystal's structure and ground state.", "r²SCAN can give a metal moments that are too large, or that the real one lacks, and can choose the wrong order.", "r²SCAN's large moments on Mn made several metals' volumes over 5% too large in our tests."], "caution": "The crystal's structure or ground state is in some doubt; see the notes after the results.", "values": {"filled_shells": {"Mn 3d": {"electrons_per_atom": 5.6, "centre_eV": -3.21, "lower_mark_eV": -4.4, "upper_mark_eV": -1.5}, "Sb 5s": {"electrons_per_atom": 1.8, "centre_eV": -9.42, "lower_mark_eV": -11.2, "upper_mark_eV": -5.5}, "Sb 5p": {"electrons_per_atom": 3.5, "centre_eV": -2.92, "lower_mark_eV": -6.1, "upper_mark_eV": -1.0}}, "states_at_the_fermi_level_per_eV_per_atom": 0.36, "mean_states_per_eV_per_atom_in_ranges_from_the_fermi_level": {"−1.5 to 0 eV": 0.49, "−0.3 to 0 eV": 0.31, "0 to 0.3 eV": 0.39, "0 to 1.5 eV": 0.68}, "shares_at_the_fermi_level_percent": {"Sb 5p": 53, "Mn 3d": 37, "Sb 5s": 5, "the rest": 6}, "states_at_the_fermi_level_per_eV_per_atom_of_its_element": {"Mn 3d": 0.39, "Sb 5s": 0.027, "Sb 5p": 0.28}}, "structure": {"cell": {"a": 5.67, "b": 6.761, "c": 3.805}, "sites": [["Mn", "2a", 0, 0, 0], ["Sb", "4g", 0.1945, 0.3669, 0]], "relaxed_in": "r²SCAN", "starting_structure": "a calculated one, made by putting other elements into a structure from the Materials Project or the Crystallography Open Database and relaxing it with the learned potential PET-OMat"}, "ground_state": {"method": "r²SCAN", "program": "our DFT code", "energy_above_hull_meV_per_atom": 48, "magnetic_order": "antiferromagnetic"}, "notes_on_the_results": {"notes": ["Within 1.5 eV of the Fermi level the density of states, per eV and atom and averaged over about 0.1 eV, is highest (1.00) at +1.10 eV. Within 1.5 eV of the Fermi level it is lowest (0.26) at −0.30 eV.", "The remaining notes are on the crystal's structure and ground state.", "The crystal's relaxation moved far from the starting structure.", "Another structure of this formula, one built by analogy in space group Pnnm too, with much the same sites, lies 13 meV per atom below the crystal.", "A non-collinear magnetic order, of which none was calculated, is likely to be lower."]}, "run_times": {"this_property": ["Our DFT code, r²SCAN single point with density of states (12 atoms, 144 k-points, 1,088-point k-mesh for the density of states, spin-polarised): 71 s on 16 vCPUs (AMD EPYC)."]}}